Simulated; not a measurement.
{"formula": "ZrCoRuSn", "space_group": "F-43m", "property": "plasma frequency and Fermi velocity", "method": {"name": "r²SCAN", "program": "The DFT code and BoltzTraP2 26.3.1", "known_error": "In our tests on 28 metals, its plasma frequencies missed the measured ones by 13% in the median and were mostly too high, most of all in the magnets Fe and FeSn, at 1.7 and 2.6 times the measured."}, "notes": ["BoltzTraP2 interpolated the bands from 366 irreducible k-points. The sums over the Fermi surface are at 300 K, without spin–orbit coupling, averaged over magnetic domains. The plasma frequency is Drude's, unscreened. All electrons are taken to have one mean free path λ, which isn't calculated. Correlations that make electrons heavier are left out.", "These are the figures of the magnetic order that is given, and can change much with that order.", "The remaining notes are on the crystal's structure and ground state.", "r²SCAN puts the magnetic metals Cr, Fe and Co too low in energy beside many of their compounds, so one that has been made can seem unstable, most of all where that element is among its competing phases.", "r²SCAN can give a metal moments that are too large, or that the real one lacks, and can choose the wrong order."], "structure": {"cell": {"a": 6.378}, "sites": [["Zr", "4a", 0, 0, 0], ["Co", "4c", 0.25, 0.25, 0.25], ["Ru", "4d", 0.75, 0.75, 0.75], ["Sn", "4b", 0.5, 0.5, 0.5]], "relaxed_in": "r²SCAN", "starting_structure": "a calculated one from the Open Quantum Materials Database"}, "values": {"plasma_frequency_eV": 2.99, "rms_fermi_velocity_1e5_m_per_s": 3.99, "resistivity_times_mean_free_path_1e-16_ohm_m2": 23.4}, "ground_state": {"method": "r²SCAN", "program": "dft", "energy_above_hull_meV_per_atom": 64, "magnetic_order": "antiferromagnetic"}, "notes_on_the_results": {"notes": ["On their own k-mesh, these sums have 0.35 states per eV and atom at the Fermi level."]}, "run_times": {"this_property": ["r²SCAN single point with band energies, 5 runs (8 atoms, 640 k-points, spin-polarised): from 10 s (bands at 63 k-points) to 41 s (bands at 320 k-points) on 16 vCPUs (AMD EPYC), summing to 2.0 min.", "BoltzTraP2, band interpolation and Boltzmann transport, 3 runs (8 atoms, 6 bands): from 3 s (168 irreducible k-points) to 4 s (366 irreducible k-points) on 4 vCPUs (Intel Xeon), summing to 11 s.", "Together these used 33 vCPU-minutes."]}}